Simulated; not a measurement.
{"formula": "Ta3SeBr6Cl", "space_group": "P3m1", "property": "band gap", "method": {"name": "HSE06, without phonons or spin–orbit coupling, but for the values that name the coupling", "program": "dft", "known_error": "We have no test on such crystals, and in our tests on other compounds of early transition metals HSE06 was usually wider than the measured gap, mostly an edge of absorption, by 0.4 to 1.0 eV."}, "notes": ["The change that spin–orbit coupling makes to the gap is from HSE06 made self-consistent with it."], "values": {"band_gap_eV": 1.53, "gap_type": "direct", "valence_top_at": "M", "conduction_bottom_at": "M", "least_direct_gap_eV": 1.53, "band_gap_with_spin_orbit_eV": 1.54, "least_direct_gap_with_spin_orbit_eV": 1.54}, "structure": {"cell": {"a": 7.043, "c": 6.476}, "sites": [["Ta", "3d", 0.1357, 0.8643, 0], ["Se", "1a", 0, 0, 0.2918], ["Br", "3d", 0.5018, 0.4982, 0.2216], ["Br", "3d", 0.83, 0.17, 0.7375], ["Cl", "1b", "1/3", "2/3", 0.8077]], "relaxed_in": "r²SCAN+rVV10", "starting_structure": "a calculated one, made by putting other elements into a structure from the Materials Project or the Crystallography Open Database and relaxing it with the learned potential PET-OMat"}, "ground_state": {"method": "r²SCAN+rVV10", "program": "dft", "energy_above_hull_meV_per_atom": 10, "band_gap_eV": 0.95, "band_gap_with_spin_orbit_eV": 0.96, "magnetic_order": "none"}, "run_times": {"this_property": ["HSE06 single point with band energies, 2 runs (11 atoms): 12 s (18 k-points, bands at 1 k-point) and 23 s (80 k-points, bands at 5 k-points) on 16 vCPUs.", "HSE06+SOC single point with band energies (11 atoms, 18 k-points, bands at 1 k-point): 36 s on 16 vCPUs (AMD EPYC).", "Together these used 19 vCPU-minutes."]}}